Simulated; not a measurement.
{"formula": "Cs2AlBS4", "space_group": "Fddd", "property": "spin–orbit splittings at the band edges", "method": {"name": "r²SCAN with spin–orbit coupling", "program": "dft", "known_error": "In our tests on 11 semiconductors with no atom heavier than tellurium, r²SCAN's split-off energies were typically 5% under the measured ones (in Carrier and Wei, arXiv:cond-mat/0403409), while its gaps are usually too narrow, and its spin splittings have had only one test against measurement (Sakano et al., arXiv:1205.3005)."}, "notes": ["The bands, and so the gap, were made self-consistent with spin–orbit coupling, with no atom moved.", "The crystal has an inversion, which with time reversal keeps every level twofold, so no band's spins are split.", "Coordinates of k are in the reciprocal axes of the conventional cell.", "The remaining notes are on the crystal's structure and ground state.", "The gap in r²SCAN+rVV10 is typically 20 to 30% too narrow, by our tests."], "structure": {"origin_choice": 2, "cell": {"a": 5.498, "b": 13.357, "c": 24.319}, "sites": [["Cs", "16g", 0.125, 0.125, 0.3007], ["Al", "8a", 0.125, 0.125, 0.125], ["B", "8b", 0.125, 0.125, 0.625], ["S", "32h", 0.0896, 0.2924, 0.8286]], "relaxed_in": "r²SCAN+rVV10", "starting_structure": "a calculated one from the Alexandria database"}, "values": {"r²SCAN_gap_without_the_coupling_eV": 3.6, "r²SCAN_gap_with_the_coupling_eV": 3.6, "valence_top_at": "Γ", "conduction_bottom_at": "near k = (0.39, 0.99, 0.99)", "valence_spin_splitting_meV": 0, "valence_spin_splitting_coefficient_α_eV_Å": 0, "conduction_spin_splitting_meV": 0, "conduction_spin_splitting_coefficient_α_eV_Å": 0}, "ground_state": {"method": "r²SCAN+rVV10", "program": "dft", "energy_above_hull_meV_per_atom": 48, "magnetic_order": "none"}, "notes_on_the_results": {"notes": ["Without the coupling, neither edge is a threefold level that lies clear of the other bands, so no split-off energy is given."]}, "run_times": {"this_property": ["r²SCAN single point, 2 runs (16 atoms): 10 s (20 k-points) and 21 s (80 k-points) on 4 vCPUs (Intel Xeon).", "r²SCAN single point with band energies, 2 runs (16 atoms, 20 k-points): 10 s (bands at 33 k-points) and 17 s (bands at 64 k-points) on 16 vCPUs (Intel Xeon).", "r²SCAN+SOC single point with band energies (16 atoms, 20 k-points, with a search for the band edges over many further k-points): 25 s on 16 vCPUs (Intel Xeon).", "Together these used 16 vCPU-minutes."]}}